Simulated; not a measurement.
{"formula": "Am2AtBr3", "space_group": "P6_3mc", "property": "electric field gradients and quadrupole couplings", "method": {"name": "r²SCAN+rVV10", "program": "dft", "known_error": "In our tests on 74 crystals, none a known magnet or with a U, 83 quadrupole couplings lay typically 10% from the measured ones, but small ones can be far off, and in four salts with nearly degenerate d orbitals Fe's Mössbauer splittings were mostly 1.6 to 3 times too large."}, "notes": ["The gradients are for atoms at rest. Vzz is the tensor's principal value of largest size. A coupling is the size of eQVzz/h, for the isotope's tabulated quadrupole moment Q (Stone, IAEA, INDC(NDS)-0833, 2021). A site's number counts its element's sites in the structure's order.", "Spin–orbit coupling is left out, which can move the gradients at and beside Am and At. In our tests it moved some heavy elements' by next to nothing, and Bi's in Bi₂Se₃ by over half.", "We haven't compared a gradient at At with measurement, so the known error doesn't cover it.", "The gradients are those of the magnetic state, whose order, uneven filling of the orbitals or slight distortion can give a site a gradient or an asymmetry that the structure's symmetry forbids. Where it makes a site's atoms differ, the largest is given. An NQR line leaves out the hyperfine field of that order, which would split it.", "The remaining notes are on the crystal's structure and ground state.", "Nearly all the compounds of Am and At from which the hull is built are copies of like elements' compounds, so a missing competing phase is likelier than usual.", "Spin–orbit coupling, left out unless a result names it, is strong in At. In our r²SCAN tests it raised four astatides' formation energies by 0.2 eV per At atom, lowered KAtF₄'s by as much, and narrowed the astatides' gaps by up to 0.9 eV.", "A partly filled 5f shell has several states in r²SCAN, and a calculation can end in one that is up to 0.1 eV per atom above the lowest, with another gap and another ranking of the magnetic orders. In our tests against measurement, r²SCAN bound trivalent americium too weakly, by about 0.8 eV for each Am atom, and tetravalent by 0.4. So it can make americium divalent where it really isn't.", "The ground state's moments on americium are the spins alone, without the orbital moments that spin–orbit coupling brings. In trivalent americium, the usual kind, the orbital moment cancels the spin, so americium may really have no moment.", "r²SCAN puts the filled 5f levels of americium too high and the empty ones too low, so the real gap may be much wider than r²SCAN's, as it was by 1.5 to 2 eV in our tests of three dioxides.", "The ground state's two gaps alone don't show whether spin–orbit coupling has inverted the bands.", "With spin–orbit coupling a gap in r²SCAN+rVV10 is usually too narrow, unless the bands are inverted, so it needn't be nearer the real one than the gap without.", "r²SCAN+rVV10 can choose the wrong magnetic order, or give one to a crystal that really has none."], "caution": "The crystal's structure or ground state is in some doubt; see the notes after the results.", "values": {"sites": {"Am1": {"Vzz_1e21_V_per_m2": null}, "Am2": {"Vzz_1e21_V_per_m2": null}, "At": {"Vzz_1e21_V_per_m2": 10.6, "asymmetry": 0.0}, "Br1": {"Vzz_1e21_V_per_m2": -3.1, "asymmetry": 0.0, "Vzz_axis": "along c", "isotope": "79Br", "quadrupole_coupling_size_MHz": 23.1, "highest_NQR_line_MHz": 11.6}, "Br2": {"Vzz_1e21_V_per_m2": -2.96, "asymmetry": 0.0, "Vzz_axis": "along c", "isotope": "79Br", "quadrupole_coupling_size_MHz": 22.1, "highest_NQR_line_MHz": 11.0}, "Br3": {"Vzz_1e21_V_per_m2": -2.36, "asymmetry": 0.0, "Vzz_axis": "along c", "isotope": "79Br", "quadrupole_coupling_size_MHz": 17.6, "highest_NQR_line_MHz": 8.8}}}, "structure": {"cell": {"a": 4.477, "c": 25.694}, "sites": [["Am", "2b", "1/3", "2/3", 0], ["Am", "2b", "1/3", "2/3", 0.266], ["At", "2b", "1/3", "2/3", 0.5802], ["Br", "2a", 0, 0, 0.2049], ["Br", "2a", 0, 0, 0.4404], ["Br", "2b", "1/3", "2/3", 0.8277]], "relaxed_in": "r²SCAN+rVV10", "starting_structure": "a guess, made by putting other elements into another crystal's structure, with its cell estimated from like compounds, by learned potentials and a fit to DFT's volumes"}, "ground_state": {"method": "r²SCAN+rVV10", "program": "dft", "energy_above_hull_meV_per_atom": 74, "magnetic_order": "ferromagnetic", "kind_of_order_is_decided_in_this_method": false}, "notes_on_the_results": {"notes": ["In 10²¹ V/m², Vzz comes out as +3.95 (asymmetry 0.00) at Am1 and +12.1 (asymmetry 0.00) at Am2. That isn't given as a value, since the f shell may be partly filled, and this calculation can't be relied on for which of its orbitals are filled.", "By Löwdin's projections, Br1's p orbital along the axis of Vzz holds 1.79 electrons, and the two across it 1.77 each on average; Br2's p orbital along the axis of Vzz holds 1.79 electrons, and the two across it 1.76 each on average; Br3's p orbital along the axis of Vzz holds 1.79 electrons, and the two across it 1.77 each on average. These counts move charge from anions to cations, so they compare only between sites with like neighbours, and to about 0.03 electron. In our tests an imbalance of under 0.2 electron followed the gradient poorly.", "The remaining notes are on the crystal's structure and ground state.", "The magnetic order is undecided, since the lowest states are too close to rank with confidence."]}, "run_times": {"this_property": ["r²SCAN+rVV10 single point with electric field gradients (12 atoms, 162 k-points, spin-polarised): 2.2 min on 16 vCPUs (Intel Xeon).", "r²SCAN+rVV10 single point (12 atoms, 162 k-points, spin-polarised): 2.4 min on 16 vCPUs (Intel Xeon).", "Together these used 75 vCPU-minutes."]}}